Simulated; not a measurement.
{"formula": "Ag2MgGeSe4", "space_group": "I-4", "property": "band gap", "method": {"name": "HSE06, without phonons or spin–orbit coupling, but for the values that name the coupling", "program": "dft", "known_error": "In our tests on 80 compounds of Cu or Ag, HSE06 missed the measured gap by 0.35 eV on average, and was usually too narrow."}, "values": {"band_gap_eV": 1.58, "gap_type": "direct", "valence_top_at": "Γ", "conduction_bottom_at": "Γ", "least_direct_gap_eV": 1.58, "band_gap_with_spin_orbit_eV": 1.54}, "structure": {"cell": {"a": 6.003, "c": 11.291}, "sites": [["Ag", "2a", 0, 0, 0], ["Ag", "2c", 0, 0.5, 0.25], ["Mg", "2b", 0, 0, 0.5], ["Ge", "2d", 0, 0.5, 0.75], ["Se", "8g", 0.2251, 0.2666, 0.63]], "relaxed_in": "r²SCAN+rVV10", "starting_structure": "a calculated one from the Alexandria database"}, "ground_state": {"method": "r²SCAN+rVV10", "program": "dft", "energy_above_hull_meV_per_atom": 29, "band_gap_eV": 0.99, "magnetic_order": "none"}, "notes_on_the_results": {"notes": ["The gap with spin–orbit coupling is HSE06's, less the 0.04 eV that the coupling takes from the gap in r²SCAN on this structure."]}, "run_times": {"this_property": ["HSE06 single point with band energies (8 atoms, 75 k-points, bands at 2 k-points): 2.8 min on 16 vCPUs (AMD EPYC).", "r²SCAN single point, 2 runs (8 atoms): 5 s (4×4×4 k-mesh) and 9 s (200 k-points) on 4 vCPUs (AMD EPYC).", "r²SCAN single point with band energies, 2 runs (8 atoms, 4×4×4 k-mesh): 8 s (bands at 3 k-points) and 21 s (bands at 62 k-points) on 4 vCPUs (AMD EPYC).", "r²SCAN+SOC single point with band energies (8 atoms, 4×4×4 k-mesh, with a search for the band edges): 80 s on 16 vCPUs (AMD EPYC).", "Together these used 69 vCPU-minutes.", "Of these, the runs added for a study of the band edges with spin–orbit coupling used 24 vCPU-minutes."]}}